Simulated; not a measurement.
{"formula": "NiScGaO4", "space_group": "Imma", "property": "Bader charges", "method": {"name": "r²SCAN+U (U = 2.4 eV on Ni), with Bader's analysis of the density", "program": "our DFT code", "known_error": "In our tests on over 100 crystals, our DFT code's and VASP's mean charges of an element differed by 0.01 e in the median, and by about 0.3 e at most, in perchlorates, where our DFT code's match a calculation with all the electrons."}, "notes": ["A Bader charge is not an oxidation state: in a salt it's usually smaller, and in an alloy it also counts how the atoms share the space.", "Our own script averages the atoms' charges, and gives any maximum of the density on a bond between two like atoms of a non-metal or metalloid to those atoms.", "The remaining notes are on the crystal's structure and ground state.", "In our tests on oxides of divalent Mn or Ni, the gap in r²SCAN with a U was mostly too narrow, by up to 1.8 eV.", "r²SCAN+U can choose the wrong magnetic order, or give one to a crystal that really has none."], "structure": {"cell": {"a": 5.93, "b": 6.087, "c": 8.394}, "sites": [["Ni", "4c", 0.25, 0.25, 0.25], ["Sc", "4a", 0, 0, 0], ["Ga", "4e", 0, 0.25, 0.6269], ["O", "8h", 0, 0.0063, 0.2493], ["O", "8i", 0.2421, 0.25, 0.0017]], "relaxed_in": "r²SCAN+U (U = 2.4 eV on Ni)", "starting_structure": "a calculated one from the Alexandria database"}, "values": {"mean_charges_e": {"Ni": 1.31, "Sc": 2.09, "Ga": 1.94, "O": -1.33}, "mean_basin_volumes_Å3": {"Ni": 8.7, "Sc": 8.0, "Ga": 8.9, "O": 12.5}}, "ground_state": {"method": "r²SCAN+U", "program": "our DFT code", "energy_above_hull_meV_per_atom": 29, "magnetic_order": "antiferromagnetic"}, "run_times": {"this_property": ["Our DFT code, r²SCAN+U single point with Bader charges (28 atoms, 144 k-points, spin-polarised): 61 s on 16 vCPUs (AMD EPYC)."]}}